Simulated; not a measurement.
{"material": "La7Ir3", "space_group": "P6_3mc (186)", "method": "Plane-wave PAW DFT in our DFT code, on a perfect, fully ordered crystal, which may really be disordered, or stable only at another pressure or temperature. The main method, r²SCAN, relaxed it at 0 K within its space group, and searched its primitive cell for a lower electronic or magnetic state. Its Fermi surface is in r²SCAN, PBEsol, LAK (the meta-GGA of Lebeda, Aschebrock and Kümmel), HSE06 and r²SCAN with spin–orbit coupling, all from that structure and any moments, with no further search. Spin–orbit coupling is left out unless it's named. The interpolated bands were cut into sheets at a row of energies, for a thermal mean at 295 K, and Chambers's formula was summed over the electrons' semiclassical orbits on them, without magnetic breakdown. Except in any section on phonons, the scattering isn't calculated. Every state is assumed to have either the same mean free path λ or the same relaxation time, whose size then cancels from the weak-field Hall coefficient. In r²SCAN, PBEsol, LAK, HSE06 and r²SCAN with spin–orbit coupling the sheets are the program's coarser ones, since the run with the usual ones failed. The Hall tensors for assumed scattering in r²SCAN, PBEsol, LAK, HSE06 and r²SCAN with spin–orbit coupling, at 295 K, and any bands' parts of them, come instead from further runs, in which our own code summed the weak-field limit of Chambers's formula over the sheets' triangles, with no orbits. Those sheets were cut at the usual accuracy. In r²SCAN and PBEsol that sum took a denser row of energies, since its terms change sharply with energy.", "definitions": "The Hall tensor R is that of E = (R B) × J, and is negative for electrons. Its mean is a third of its trace. The Hall density is 1/|eR|, from that mean, and counts the carriers only for a single round pocket. ρλ is the resistivity times an equal path, and its mean is that of the mean conductivity. The Hall mobility is the size of the mean R over the mean resistivity, so in an anisotropic metal it mixes directions. It's left out where the anisotropy is extreme, or puts it above the mobility for every choice of axes. The ballistic conductance is per area of the named plane. x lies along a, y in the plane of a and b, and z at right angles to both.", "tests": "Our tests, as shares of a Hall tensor's largest component (or of 0.5e-10 m³/C, if that is more), for assumed scattering: in the main method, finer meshes and sheets moved about 4,000 metals' tensors at 0 K by a median 0.3%, about one in 100 by over 10%, and the worst by 56%. Our own sum over the triangles stands in for the orbits where the usual sheets failed, where ρλ differs over tenfold between directions, or where the tensors at 0 and 295 K lie very far apart. In PBEsol, VASP with BoltzTraP2 repeated 131 cells of up to 8 atoms within a median 2.5% for equal paths and 5% for equal times, though a tenth were over about 20% off, and the worst 73%. The finer settings moved the mean transverse magnetoresistance at 100 T nm by a median 0.3% of itself and up to 20%, where it's over 0.001%. HSE06's k-mesh is twice as coarse as the others', and neither it nor the phonons' meshes were tested.", "lab_check": "Our Hall coefficients missed their lab check, which was fixed beforehand for equal paths. In 15 nonmagnetic compounds at room temperature, two of them silicides and none an aluminide, the main method's differed from the measured ones by a median 59%, with one sign wrong, and 5 of 14 elements' signs were wrong too. For equal times the compounds' differed by 57%, with no sign wrong. With the phonons' own scattering they differed by 39%, with no sign wrong, in the 14 that gave a value. Most of the measurements are of films or were read off figures, and three doubtful ones were left out. Other studies of three of our worst misses, which we looked for only afterwards, differ from those used by up to tenfold and lie nearer to ours, so these figures may overstate our errors up to twofold.", "series": ["The Ir–La system: Hall coefficients", "Crystals in P6_3mc with 2+6+6 La and 6 X in the primitive cell: Hall coefficients"], "doubts": ["Some of these results are doubtful; see the notes after them."], "with_the_phonons'_scattering": "Its phonons weren't calculated, so its stability is unchecked too.", "Hall_coefficient_at_295_K_for_assumed_scattering_1e-10_m3_C": {"r²SCAN": {"equal_mean_free_paths": {"field along a": 4.42, "field along c": 1.91, "mean": 3.58}, "equal_relaxation_times": {"field along a": 5.82, "field along c": 6.9, "mean": 6.18}}, "PBEsol": {"equal_mean_free_paths": {"field along a": 4.94, "field along c": 2.84, "mean": 4.24}, "equal_relaxation_times": {"field along a": 7.46, "field along c": 7.0, "mean": 7.3}}, "LAK": {"equal_mean_free_paths": {"field along a": 3.42, "field along c": 4.65, "mean": 3.83}, "equal_relaxation_times": {"field along a": 4.78, "field along c": 8.68, "mean": 6.08}}, "HSE06": {"equal_mean_free_paths": {"field along a": 4.92, "field along c": 16.9, "mean": 8.9}, "equal_relaxation_times": {"field along a": 7.19, "field along c": 26.0, "mean": 13.5}}, "r²SCAN with spin–orbit coupling": {"equal_mean_free_paths": {"field along a": 4.39, "field along c": -5.12, "mean": 1.22}, "equal_relaxation_times": {"field along a": 6.89, "field along c": -5.57, "mean": 2.74}}}, "its_mean_for_equal_paths": {"sign": "All 5 methods with a value have it positive, though they share that assumption.", "range_across_methods_1e-10_m3_C": 7.68, "as_percent_of_their_mean_size": 180.0}, "from_that_mean": {"r²SCAN": {"sign": "as of holes", "Hall_density_1e22_per_cm3": 1.74, "Hall_density_per_atom": 0.515, "Hall_mobility_for_each_nm_of_path_cm2_V_s": 1.28}, "PBEsol": {"sign": "as of holes", "Hall_density_1e22_per_cm3": 1.47, "Hall_density_per_atom": 0.435, "Hall_mobility_for_each_nm_of_path_cm2_V_s": 1.52}, "LAK": {"sign": "as of holes", "Hall_density_1e22_per_cm3": 1.63, "Hall_density_per_atom": 0.482, "Hall_mobility_for_each_nm_of_path_cm2_V_s": 1.35}, "HSE06": {"sign": "as of holes", "Hall_density_1e22_per_cm3": 0.701, "Hall_density_per_atom": 0.207, "Hall_mobility_for_each_nm_of_path_cm2_V_s": 3.05}, "r²SCAN with spin–orbit coupling": {"sign": "as of holes", "Hall_density_1e22_per_cm3": 5.11, "Hall_density_per_atom": 1.51, "Hall_mobility_for_each_nm_of_path_cm2_V_s": 0.364}}, "by_band_in_r²SCAN_for_equal_paths": {"about": "The bands near the Fermi level, upwards in energy, but for those with next to no part. Two that a screw axis sticks together on a face of the zone count as one.", "bands": [{"percent_of_the_conductivity": 2.1, "part_of_the_mean_Hall_coefficient_1e-10_m3_C": 1.4}, {"percent_of_the_conductivity": 52.2, "part_of_the_mean_Hall_coefficient_1e-10_m3_C": 6.85}, {"percent_of_the_conductivity": 41.9, "part_of_the_mean_Hall_coefficient_1e-10_m3_C": -2.2}, {"percent_of_the_conductivity": 3.8, "part_of_the_mean_Hall_coefficient_1e-10_m3_C": -2.47}]}, "magnetoresistance": {"about": "The rise of the resistivity in a field, in % and to no finer than 0.001, for equal paths. It depends only on the field times the path. A mean is over fields and currents along x, y and z. These values have no lab check.", "transverse_mean": {"r²SCAN": {"100 T nm": 7.0, "1000 T nm": 150.0}, "PBEsol": {"100 T nm": 7.0, "1000 T nm": 150.0}, "LAK": {"100 T nm": 6.9, "1000 T nm": 160.0}, "HSE06": {"100 T nm": 6.9, "1000 T nm": 130.0}, "r²SCAN with spin–orbit coupling": {"100 T nm": 7.2, "1000 T nm": 140.0}}, "longitudinal_mean": {"r²SCAN": {"100 T nm": 2.6, "1000 T nm": 34.0}, "PBEsol": {"100 T nm": 2.9, "1000 T nm": 36.0}, "LAK": {"100 T nm": 2.5, "1000 T nm": 33.0}, "HSE06": {"100 T nm": 2.6, "1000 T nm": 32.0}, "r²SCAN with spin–orbit coupling": {"100 T nm": 2.9, "1000 T nm": 36.0}}, "in_r²SCAN_at_100_T_nm": {"field along x": {"current along x": 3.4, "current along y": 8.1, "current along z": 2.5}, "field along y": {"current along x": 8.1, "current along y": 3.5, "current along z": 2.5}, "field along z": {"current along x": 10.0, "current along y": 10.0, "current along z": 1.0}}}, "Fermi_surface": {"r²SCAN": {"rho_lambda_1e-16_ohm_m2": {"along a": 34.0, "along c": 20.8, "mean": 28.1}, "mean_speed_1e5_m_s": 2.28, "ballistic_conductance_1e15_S_m2": {"(0001)": 0.312, "(10-10)": 0.232, "(11-20)": 0.233, "(10-11)": 0.296}}, "PBEsol": {"rho_lambda_1e-16_ohm_m2": {"along a": 34.0, "along c": 20.5, "mean": 27.9}, "mean_speed_1e5_m_s": 2.09, "ballistic_conductance_1e15_S_m2": {"(0001)": 0.316, "(10-10)": 0.232, "(11-20)": 0.233, "(10-11)": 0.299}}, "LAK": {"rho_lambda_1e-16_ohm_m2": {"along a": 34.1, "along c": 21.2, "mean": 28.3}, "mean_speed_1e5_m_s": 2.28, "ballistic_conductance_1e15_S_m2": {"(0001)": 0.309, "(10-10)": 0.232, "(11-20)": 0.232, "(10-11)": 0.292}}, "HSE06": {"rho_lambda_1e-16_ohm_m2": {"along a": 34.6, "along c": 22.2, "mean": 29.1}, "mean_speed_1e5_m_s": 2.5, "ballistic_conductance_1e15_S_m2": {"(0001)": 0.296, "(10-10)": 0.227, "(11-20)": 0.228, "(10-11)": 0.282}}, "r²SCAN with spin–orbit coupling": {"rho_lambda_1e-16_ohm_m2": {"along a": 45.0, "along c": 22.2, "mean": 33.6}, "mean_speed_1e5_m_s": 1.98, "ballistic_conductance_1e15_S_m2": {"(0001)": 0.284, "(10-10)": 0.183, "(11-20)": 0.184, "(10-11)": 0.258}}}, "at_0_K": {"Hall_coefficient_1e-10_m3_C": {"r²SCAN": {"equal_mean_free_paths": {"field along a": 4.11, "field along c": 3.79, "mean": 4.0}, "equal_relaxation_times": {"field along a": 5.94, "field along c": 13.5, "mean": 8.45}}}, "largest_change_of_a_component_with_finer_meshes_and_sheets_in_r²SCAN": {"equal_mean_free_paths": {"1e-10_m3_C": 0.037, "percent_of_the_largest_component": 0.9}, "equal_relaxation_times": {"1e-10_m3_C": 0.007, "percent_of_the_largest_component": 0.0}}}, "copper_calculated_likewise": {"Hall_coefficient_at_295_K_1e-10_m3_C": {"with_the_phonons'_scattering": {"r²SCAN": -0.399, "PBEsol": -0.389, "RPBE": -0.477}, "equal_mean_free_paths": {"r²SCAN": -0.357, "PBEsol": -0.358, "LAK": -0.35, "HSE06": -0.375}, "equal_relaxation_times": {"r²SCAN": -0.452, "PBEsol": -0.453, "LAK": -0.444, "HSE06": -0.472}}, "transverse_magnetoresistance_at_100_T_nm_percent": {"r²SCAN": 0.027, "PBEsol": 0.027, "LAK": 0.027, "HSE06": 0.028}}, "structure_in_r²SCAN": {"conventional_cell": {"lengths_A": [10.1583, 10.1583, 6.6213], "angles_deg": [90.0, 90.0, 120.0]}, "primitive_vectors_A": [[10.1583, 0.0, 0.0], [-5.0792, 8.7974, 0.0], [0.0, 0.0, 6.6213]], "fractional_sites": [["La", 0.3333, 0.6667, 0.9999], ["La", 0.6667, 0.3333, 0.4999], ["La", 0.1257, 0.8743, 0.2464], ["La", 0.1257, 0.2514, 0.2464], ["La", 0.7486, 0.8743, 0.2464], ["La", 0.8743, 0.1257, 0.7464], ["La", 0.8743, 0.7486, 0.7464], ["La", 0.2514, 0.1257, 0.7464], ["La", 0.463, 0.537, 0.5485], ["La", 0.463, 0.926, 0.5485], ["La", 0.074, 0.537, 0.5485], ["La", 0.537, 0.463, 0.0485], ["La", 0.537, 0.074, 0.0485], ["La", 0.926, 0.463, 0.0485], ["Ir", 0.187, 0.813, 0.7821], ["Ir", 0.187, 0.374, 0.7821], ["Ir", 0.626, 0.813, 0.7821], ["Ir", 0.813, 0.187, 0.2821], ["Ir", 0.813, 0.626, 0.2821], ["Ir", 0.374, 0.187, 0.2821]]}, "notes_on_the_results": {"doubts": ["In HSE06 the program warned of a possible lower state, with a gap or unpaired spins, though true metals can get that warning too. None was searched for.", "In LAK and r²SCAN with spin–orbit coupling the Hall tensor's terms change sharply with energy, which our row of energies may not resolve, so at 295 K it may be 10% off or more."]}, "run_times": ["r²SCAN relaxation of the crystal, with a search for lower electronic states, in our DFT code (20 atoms): 2,353 s on 32 vCPUs (Intel Xeon).", "r²SCAN Fermi sheets at 295 K, with their orbits in a magnetic field, in our DFT code, in which at least one calculation stopped for want of memory: 952 s on 16 vCPUs (Intel Xeon).", "r²SCAN Fermi sheets at 295 K, with their orbits in a magnetic field, in our DFT code (20 atoms): 263 s on 16 vCPUs (Intel Xeon).", "r²SCAN Fermi sheets at 0 K, with their orbits in a magnetic field, in our DFT code, 2 runs (20 atoms): 163 to 455 s each on 16 vCPUs (AMD EPYC 9755, Intel Xeon).", "PBEsol Fermi sheets at 295 K, with their orbits in a magnetic field, in our DFT code, in which at least one calculation stopped for want of memory: 603 s on 16 vCPUs (Intel Xeon).", "PBEsol Fermi sheets at 295 K, with their orbits in a magnetic field, in our DFT code (20 atoms): 239 s on 16 vCPUs (Intel Xeon).", "LAK Fermi sheets at 295 K, with their orbits in a magnetic field, in our DFT code, in which at least one calculation stopped for want of memory: 484 s on 16 vCPUs (Intel Xeon).", "LAK Fermi sheets at 295 K, with their orbits in a magnetic field, in our DFT code (20 atoms): 154 s on 16 vCPUs (AMD EPYC).", "HSE06 Fermi sheets at 295 K, with their orbits in a magnetic field, in our DFT code, in which at least one calculation stopped for want of memory: 1,364 s on 16 vCPUs (Intel Xeon).", "HSE06 Fermi sheets at 295 K, with their orbits in a magnetic field, in our DFT code (20 atoms): 411 s on 16 vCPUs (AMD EPYC 9755).", "r²SCAN with spin–orbit coupling Fermi sheets at 295 K, with their orbits in a magnetic field, in our DFT code, in which at least one calculation stopped for want of memory, 2 runs: 408 to 1,023 s each on 16 vCPUs (AMD EPYC).", "r²SCAN with spin–orbit coupling Fermi sheets at 295 K, with their orbits in a magnetic field, in our DFT code (20 atoms): 1,619 s on 32 vCPUs (Intel Xeon).", "r²SCAN Fermi sheets at 295 K, for the sum over their triangles, in our DFT code, 2 runs (20 atoms): 1,625 to 3,638 s each on 16 vCPUs (Intel Xeon).", "PBEsol Fermi sheets at 295 K, for the sum over their triangles, in our DFT code, 3 runs (20 atoms): 255 to 3,648 s each on 16 vCPUs (AMD EPYC, Intel Xeon).", "LAK Fermi sheets at 295 K, for the sum over their triangles, in our DFT code, 2 runs (20 atoms): 169 to 1,307 s each on 16 vCPUs (AMD EPYC).", "HSE06 Fermi sheets at 295 K, for the sum over their triangles, in our DFT code, 2 runs (20 atoms): 277 to 2,920 s each on 16 vCPUs (AMD EPYC, Intel Xeon).", "r²SCAN with spin–orbit coupling Fermi sheets at 295 K, for the sum over their triangles, in our DFT code, in which at least one calculation stopped for want of memory, 2 runs: 789 to 2,246 s each on 16 vCPUs (AMD EPYC, Intel Xeon).", "r²SCAN with spin–orbit coupling Fermi sheets at 295 K, for the sum over their triangles, in our DFT code, in which at least one calculation stopped for want of memory, 2 runs: 894 to 2,198 s each on 32 vCPUs (Intel Xeon).", "r²SCAN with spin–orbit coupling Fermi sheets at 295 K, for the sum over their triangles, in our DFT code, 2 runs (20 atoms): 540 to 4,720 s each on 32 vCPUs (AMD EPYC)."]}